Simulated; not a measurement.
{"fragment": "TiH", "formula": "TiH", "face": "TiN(100)", "about": "Part of a network of reactions for the thermal atomic layer deposition of TiN on itself. The slab was cut from the crystal at rev-vdW-DF2's lattice (a = 4.230 Å), and is 6.4 Å thick, with its lowest 50% of atoms held and N and Ti outermost. In rev-vdW-DF2 it had the lowest surface energy of 6 endings with the film's own formula, of 6 low-index faces that aren't polar, each in its smallest cell. In rev-vdW-DF2's tests of this slab with Cl, CO and an adatom, a finer k-mesh than the energies' moved an energy of adsorption by up to 0.03 eV (1.4%), a wider cell (where the site was the same) by 0.010 eV (0.5%), and more held layers by 0.12 eV (6.2%), where the percentages are of those energies' mean size. Its low work function can bring the program's warning of density in the vacuum, but 7.5 Å more vacuum moved the energies of NH₃, NH₂ and Br by under 0.001 eV (0.1% of their binding). Vibrations are taken on a rigid slab, so by the reduced mass the stretch of a bond to one of its N, other than H's, can be a quarter or more too low.", "method": "Plane-wave PAW DFT. rev-vdW-DF2 made the structures and vibrations, from starts that learned potentials proposed, and r²SCAN+rVV10, optB88-vdW and RPBE are single points on those structures. optB88-vdW is close kin to rev-vdW-DF2, so their agreement shows little, and RPBE has no dispersion, so it binds large fragments too weakly. A star marks what is adsorbed. Each fragment is alone in its cell on a clean face, where a film that grows is crowded and rough. Energies are electronic, with no zero-point energy unless they say so. The slab is Ti48N48, with its lowest 48 atoms held, in a cell of 1.07 nm² by 22.5 Å, with a dipole correction. Its k-mesh is 2×2 shifted for structures and 3×3 for energies, which are extrapolated from a Gaussian smearing of 0.2 eV. Each energy had a search for lower electronic states. rev-vdW-DF2's also tested for a magnet, and the other methods have spin only where it found one. Free molecules and solids were relaxed in rev-vdW-DF2 too, in cells and meshes of their own, and each method has one cutoff for them and the slab. Atoms count as bonded within 1.22 times the sum of their covalent radii plus 0.1 Å, and hollows of different stacking aren't told apart. Wavenumbers are with the slab held still, so by the reduced mass the stretch of a bond to one of its atoms is too low, by up to about half where that atom is much the lighter.", "search": "The learned potential PET-MAD relaxed 32 starts, which were made by docking it at random sites. It then tried 16 changes to the lowest. Another learned potential relaxed 48 more starts. DFT relaxed 3 of the proposed structures.", "known_errors": ["Against 9 binding energies of H, O and small molecules on Ru, Rh and Ir, derived from measurements, the mean absolute error was 0.33 eV (29% of the mean size) in rev-vdW-DF2, 0.49 (43%) in r²SCAN+rVV10, 0.33 (29%) in optB88-vdW and 0.29 (25%) in RPBE. In rev-vdW-DF2, all of them were too strong. RPBE's error is mostly that of NH₃ and two alkanes, which it binds too weakly or not at all. In rev-vdW-DF2, 7 differences between them of over 0.2 eV (0.61 on average) were 25% off, and 100% had the right sign. So rev-vdW-DF2 missed our pass mark (0.2 eV and 25%, with differences under 50% off and 85% right in sign). Trends between faces are barely tested. No measured case had a halogen, a precursor or a large ligand, or was on Mo or a compound.", "In all 26 whole reactions that were checked against tabulated enthalpies (of metal halides, carbonyls and RuO₄), all four methods put the way from the gaseous precursor to the film too far uphill, by a mean 1.6 to 1.9 eV a molecule (47% to 57% of the mean size). Their spread doesn't show this error, and how it's shared among the steps is unknown.", "A random 75 early fragments were searched again, about three times as hard and from another seed. In rev-vdW-DF2 that found a state over 0.1 eV lower (3% of a mean formation energy) in 6 of them, by at most 0.8 eV. The larger ones among them had had about 50 to 65 starts on PET-MAD, where later ones have 112."], "formation_energy_eV": {"reaction": "Ti(solid) + 0.5 H2(g) → TiH*", "rev-vdW-DF2": 1.5, "r²SCAN+rVV10": 1.37, "optB88-vdW": 1.4, "RPBE": 1.79, "range": "0.42 eV, 28% of their mean size (0.13 eV without RPBE)", "signs": "agree"}, "in_rev-vdW-DF2": {"bonded": "Ti to 1 N and 4 Ti; H to 1 Ti", "bonds_to_the_slab_Å": {"Ti1–N(s)": [1.87], "Ti1–Ti(s)": [2.77, 2.87, 2.97, 3.1], "H2–Ti(s)": [1.94]}, "own_bonds_Å": {"Ti1–H2": 1.85}, "bader_charge_e": 0.2, "bader_charges_e": {"Ti1": 0.77, "H2": -0.58}, "work_function_eV": {"clean": 3.17, "with_it": 3.17}, "d_band_centre_of_the_bonded_atoms_when_clean_eV": 0.79, "moment_of_the_cell_μB": 1.0, "largest_move_of_a_slab_atom_Å": 0.13, "wavenumbers_cm-1": "83 112 315 528 1000 1256", "poses_and_their_eV_above_it_on_the_structures_mesh": [["Ti to 1 N and 4 Ti; H to 1 Ti", 0.0], ["Ti to 2 N and 2 Ti; H to 1 Ti", 0.15], ["Ti to 2 N and 2 Ti", 0.32]], "structure_Å": "Ti1 0.00 0.00 1.84; H2 1.73 0.64 1.86; Ti(s) 2.06 0.66 -0.05; Ti(s) -2.25 -0.20 -0.09; Ti(s) 0.33 -1.97 -0.09; Ti(s) -0.53 2.36 -0.10; N(s) -0.09 0.20 -0.02"}, "run_times": ["a search for a fragment's poses with the learned potential PET-MAD (98 atoms): 113 s on 16 vCPUs (AMD EPYC).", "relaxations with a learned potential, and not DFT (98 atoms): 5 s on one shared H100.", "rev-vdW-DF2 relaxation of a slab, 4 runs (96 to 98 atoms): 72 to 320 s each on 16 vCPUs (AMD EPYC, Intel Xeon).", "rev-vdW-DF2 single point on a slab, with a search for lower electronic states, 3 runs (96 to 98 atoms): 50 to 645 s each on 16 vCPUs (AMD EPYC, Intel Xeon).", "r²SCAN+rVV10 single point on a slab, with a search for lower electronic states, 2 runs (96 to 98 atoms): 131 to 644 s each on 16 vCPUs (AMD EPYC).", "optB88-vdW single point on a slab, with a search for lower electronic states, 2 runs (96 to 98 atoms): 105 to 307 s each on 16 vCPUs (AMD EPYC, Intel Xeon).", "RPBE single point on a slab, with a search for lower electronic states, 2 runs (96 to 98 atoms): 47 to 528 s each on 16 vCPUs (Intel Xeon).", "rev-vdW-DF2 force constants of an adsorbate by finite differences in the DFT code (98 atoms): 795 s on 16 vCPUs (Intel Xeon)."]}